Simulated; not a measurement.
{"formula": "UMoO5", "space_group": "C2/c", "property": "relaxed structure and formation energy", "method": {"name": "r²SCAN+U (U = 1 eV on uranium and 2.7 eV on Mo)", "program": "dft", "known_error": "On oxides and halides of Ce and uranium in our tests, it missed measured formation enthalpies by 0.04 eV per atom on average."}, "notes": ["A learned potential took the relaxation's first steps, and DFT finished it. No distortion of lower symmetry was looked for, except any that an order of spins or orbitals brings, so the crystal may be unstable against one.", "The values with spin–orbit coupling rest on a further run, with no atom moved and the spins started along c. All the others leave it out.", "The hull is built from a list of measured and predicted phases of these elements, in the same method. Most of those were relaxed by a learned potential and then loosely by DFT, which in a few left the potential's cell as it was.", "The energies of the metals with a U, and of O₂, F₂ and Cl₂, each have a shift that is fitted to measured formation enthalpies.", "A label such as O1 counts that element's sites, in the structure's order.", "The formation energy is relative to uranium's fitted energy, Mo's fitted energy and O₂'s fitted energy.", "Uranium has no stable isotope, so this crystal is radioactive.", "The formation energy isn't corrected for spin–orbit coupling.", "The gap in r²SCAN+U may be too narrow, but a U on Mo or W can also open a gap in a crystal that is really a metal.", "r²SCAN+U can choose the wrong magnetic order, or give one to a crystal that really has none."], "caution": "Some of these results are doubtful; see the notes after them.", "structure": {"cell": {"a": 8.707, "b": 6.476, "c": 7.477, "beta": 114.87}, "sites": [["U", "4e", 0, 0.4595, 0.25], ["Mo", "4a", 0, 0, 0], ["O", "4e", 0, 0.0766, 0.25], ["O", "8f", 0.0134, 0.3058, 0.9653], ["O", "8f", 0.2394, 0.4603, 0.3643]], "relaxed_in": "r²SCAN+U (U = 1 eV on uranium and 2.7 eV on Mo)", "before_relaxation": {"source": "a calculated one from the Alexandria database", "space_group": "C2/c", "cell": {"a": 8.826, "b": 6.548, "c": 7.564, "beta": 114.8}, "sites": [["U", "4e", 0, 0.4619, 0.25], ["Mo", "4a", 0, 0, 0], ["O", "4e", 0, 0.0881, 0.25], ["O", "8f", 0.0121, 0.3084, 0.9627], ["O", "8f", 0.2394, 0.4645, 0.3637]]}}, "values": {"formation_energy_eV_per_atom": -2.664, "energy_above_hull_meV_per_atom": 90, "band_gap_eV": 0.46, "gap_is_direct": false, "least_direct_gap_eV": 0.51, "density_g_per_cm3": 7.19, "volume_Å3_per_atom": 13.66, "magnetic_order": "ferromagnetic", "kind_of_order_is_decided_in_this_method": true, "net_moment_μB_per_formula_unit": 2.0, "band_gap_with_spin_orbit_eV": 0.39, "dimensions_of_bonding": 3, "is_polar": false, "nearest_neighbours_Å": {"U–O": 1.89, "Mo–O": 1.93}, "neighbours": {"U": "7 O (2 at 1.89 and 5 at 2.18 to 2.48 Å, the nearest two 180° apart) [distorted UO₇ pentagonal bipyramid]", "Mo": "6 O (2 at 1.93, 2 at 2.01 and 2 at 2.08 Å) [MoO₆ octahedron, angles 84 to 96°]", "O1": "2 Mo at 1.93 Å (150° apart) and 1 U at 2.48 Å", "O2": "1 Mo at 2.01 Å and 2 U at 2.18 and 2.40 Å", "O3": "1 U at 1.89 Å and 1 Mo at 2.08 Å"}, "shortest_distances_of_other_pairs_Å": {"U–Mo": 3.51, "Mo–Mo": 3.74, "U–U": 3.78}, "lowest_mixture_of_other_formulas": [{"formula": "UMo2O8", "space_group": "C2/c", "share_of_atoms": 0.524, "formation_energy_eV_per_atom": -2.454, "structure_is_from": "the Materials Project"}, {"formula": "U2O5", "space_group": "C2/c", "share_of_atoms": 0.333, "formation_energy_eV_per_atom": -3.477, "structure_is_by_analogy": true}, {"formula": "MoO2", "space_group": "P4_2/mnm", "share_of_atoms": 0.143, "formation_energy_eV_per_atom": -2.052, "structure_is_from": "the Materials Project"}], "energy_above_that_mixture_meV_per_atom": 73}, "measured": ["Measured on UMoO5 (Pcca): volume 13.80 Å³/atom (293 K, diffraction)."], "notes_on_the_results": {"notes": ["Through its 7 O, U shares edges with 2 U and 2 Mo, and corners with 4 Mo. Through its 6 O, Mo shares edges with 2 U, and corners with 4 U and 2 Mo (Mo–O–Mo 150°).", "The crystal lies 90 meV per atom above another structure of this formula, a measured one (COD 2101621) in space group Pcca. That structure has a formation energy of −2.754 eV per atom and 14.0 Å³ per atom, and is listed with 28 atoms in its primitive cell. On its own mesh of k-points, that structure's gap is 1.6 eV in r²SCAN+U (a full calculation may find another magnetic order, and a gap that differs by about 1 eV).", "Occupations of the f and d shells' natural orbitals, out of 1 for each spin, with U = 2.7 eV on Mo and 1 eV on uranium: U, majority 0.40, 0.26 × 2, 0.16, 0.15, 0.14, 0.06 and minority 0.40, 0.20 × 2, 0.14, 0.08, 0.07, 0.02; Mo, majority 0.93, 0.86, 0.43, 0.36, 0.33 and minority 0.34, 0.30, 0.19, 0.17, 0.15. These 5f orbitals are found without spin–orbit coupling, which would mix them, so the real states are combinations of them.", "The electrons with a U may settle in several states, and this is the lowest that a search found in this cell.", "The band gap is indirect, from a point near k = (0.28, 0.02, −0.57) to a point near k = (0.12, 0.02, −0.41). At their nearest, the two edges' k-points lie 0.15 Å⁻¹ apart. Both edges of the gap belong to the majority spin. The least direct gap within one spin lies at a point near k = (0.26, 0, −0.58). Here k is in the reciprocal axes of the conventional cell.", "Spin–orbit coupling changes the gap by at most a third, and on average narrows the direct gaps by under a third of the least one, so the bands are taken not to be inverted by it."]}, "run_times": {"relaxation_and_ground_state": ["The learned potential PET-OMat, first guess at the structure, which DFT may not use (14 atoms): 8 s on 4 vCPUs (Intel Xeon).", "r²SCAN+U single point, 11 runs (14 atoms): from 25 s (32 k-points, spin-polarised, light settings) to 79 s (96 k-points, spin-polarised, light settings) on 4 vCPUs (Intel Xeon), summing to 9.3 min.", "r²SCAN+U single point, 11 runs (spin-polarised): from 22 s (28 atoms, 32 k-points, light settings) to 1.8 min (14 atoms, 245 k-points) on 16 vCPUs, summing to 9.8 min.", "r²SCAN+U search for the lowest filling of the orbitals, 2 runs (14 atoms, 16 k-points, spin-polarised, light settings): 22 to 62 s each on 4 vCPUs (Intel Xeon).", "r²SCAN+U relaxation, 2 runs (14 atoms, 128 k-points, spin-polarised): 2.6 min (8 steps) and 4.9 min (9 steps) on 16 vCPUs (Intel Xeon).", "r²SCAN+U single point with band energies, 4 runs (14 atoms, spin-polarised): from 19 s (75 k-points, bands at 17 k-points) to 1.8 min (245 k-points, bands at 186 k-points) on 16 vCPUs (Intel Xeon), summing to 4.2 min.", "r²SCAN+U+SOC single point with band energies, 2 runs (14 atoms, 75 k-points): 1.9 min (bands at 17 k-points) and 8.9 min (with a search for the band edges over many further k-points) on 16 vCPUs (Intel Xeon).", "Together these used 9.3 vCPU-hours."]}}